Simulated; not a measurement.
{"formula": "LaPdAgGe2", "space_group": "I-4m2", "property": "Bader charges", "method": {"name": "r²SCAN, with Bader's analysis of the density", "program": "our DFT code", "known_error": "In our tests on over 100 crystals, our DFT code's and VASP's mean charges of an element differed by 0.01 e in the median, and by about 0.3 e at most, in perchlorates, where our DFT code's match a calculation with all the electrons."}, "notes": ["A Bader charge is not an oxidation state: in a salt it's usually smaller, and in an alloy it also counts how the atoms share the space.", "Our own script averages the atoms' charges, and gives any maximum of the density on a bond between two like atoms of a non-metal or metalloid to those atoms.", "Electrons between the atoms, as in an electride, count as an atom's unless the density has a maximum there."], "values": {"mean_charges_e": {"La": 1.59, "Pd": -0.59, "Ag": -0.26, "Ge": -0.36}, "mean_basin_volumes_Å3": {"La": 22.2, "Pd": 20.3, "Ag": 19.0, "Ge": 19.5}}, "structure": {"cell": {"a": 4.369, "c": 10.538}, "sites": [["La", "2a", 0, 0, 0], ["Pd", "2c", 0, 0.5, 0.25], ["Ag", "2d", 0, 0.5, 0.75], ["Ge", "4e", 0, 0, 0.3826]], "relaxed_in": "r²SCAN", "starting_structure": "a calculated one from the Alexandria database"}, "ground_state": {"method": "r²SCAN", "program": "our DFT code", "energy_above_hull_meV_per_atom": 19, "magnetic_order": "none"}, "run_times": {"this_property": ["Our DFT code, r²SCAN single point with Bader charges (5 atoms, 864 k-points): 19 s on 4 vCPUs (AMD EPYC)."]}}